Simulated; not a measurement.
{"formula": "SrPtIrO6", "space_group": "P312", "property": "electric field gradients and quadrupole couplings", "method": {"name": "r²SCAN", "program": "dft", "known_error": "These runs use the DFT code's usual PAW data, as the ground state did."}, "notes": ["The gradients are for atoms at rest. Vzz is the tensor's principal value of largest size. A coupling is the size of eQVzz/h, for the isotope's tabulated quadrupole moment Q (Stone, IAEA, INDC(NDS)-0833, 2021).", "Spin–orbit coupling is left out, which can move the gradients at and beside Pt and Ir. In our tests it moved some heavy elements' by next to nothing, and Bi's in Bi₂Se₃ by over half.", "The gradients are those of the magnetic state, whose order, uneven filling of the orbitals or slight distortion can give a site a gradient or an asymmetry that the structure's symmetry forbids. Where it makes a site's atoms differ, the largest is given. An NQR line leaves out the hyperfine field of that order, which would split it.", "The gradient at Ir depends on how its open d shell is filled, which spin–orbit coupling, left out here, can change. In our tests on four salts of Fe with nearly degenerate d orbitals, the splittings were mostly 1.6 to 3 times too large.", "The remaining notes are on the crystal's structure and ground state.", "The magnetic orders were compared without spin–orbit coupling, which is strong on Ir, and can change which is lowest.", "r²SCAN can choose the wrong magnetic order, or give one to a crystal that really has none."], "caution": "Some of these results are doubtful; see the notes after them.", "structure": {"cell": {"a": 5.242, "c": 5.329}, "sites": [["Sr", "1a", 0, 0, 0], ["Pt", "1d", "1/3", "2/3", 0.5], ["Ir", "1f", "2/3", "1/3", 0.5], ["O", "6l", 0.3734, 0.0083, 0.6988]], "relaxed_in": "r²SCAN", "starting_structure": "a calculated one from the Alexandria database"}, "values": {"sites": {"Sr": {"Vzz_1e21_V_per_m2": -4.7, "asymmetry": 0.0, "isotope": "87Sr", "quadrupole_coupling_size_MHz": 34.7, "highest_NQR_line_MHz": 5.78}, "Pt": {"Vzz_1e21_V_per_m2": null}, "Ir": {"Vzz_1e21_V_per_m2": 11.9, "asymmetry": 0.0, "Vzz_axis": "along c", "isotope": "191Ir", "quadrupole_coupling_size_MHz": 235, "highest_NQR_line_MHz": 118}, "O": {"Vzz_1e21_V_per_m2": -8.14, "asymmetry": 0.93, "isotope": "17O", "quadrupole_coupling_size_MHz": 5.04, "highest_NQR_line_MHz": 1.35}}}, "ground_state": {"method": "r²SCAN", "program": "dft", "energy_above_hull_meV_per_atom": 0, "magnetic_order": "antiferromagnetic"}, "notes_on_the_results": {"notes": ["In 10²¹ V/m², Vzz comes out as +1.75 (asymmetry 0.00) at Pt. That isn't given as a value, since it's what is left of large parts that cancel, on which our codes have disagreed.", "By Löwdin's projections in the DFT code, Ir's d orbitals hold 6.63 electrons, and dxy + dx²−y² − (dxz + dyz)/2 − dz² is +0.01, with z along the axis of Vzz. These counts move charge from anions to cations, so they compare only between sites with like neighbours, and to about 0.03 electron. A positive imbalance makes Vzz more positive, but uneven p orbitals, which aren't counted, often outweigh it.", "The gradient at Ir is less sure than the known error says.", "Where the asymmetry is near 1, Vzz's sign and axis say little.", "The remaining notes are on the crystal's structure and ground state.", "Without a U, the gap in r²SCAN of a compound with moments on an open d shell can be several times too narrow."]}, "run_times": {"this_property": ["r²SCAN single point with electric field gradients (18 atoms, 196 k-points, spin-polarised): 50 s on 4 vCPUs (Intel Xeon).", "r²SCAN single point (18 atoms, 196 k-points, spin-polarised): 29 s on 16 vCPUs (AMD EPYC).", "Together these used 11 vCPU-minutes."]}}